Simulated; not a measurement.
{"formula": "K2Cu2PaS4", "space_group": "C2/m", "property": "band gap", "method": {"name": "HSE06, without phonons or spin–orbit coupling", "program": "dft", "known_error": "We have no test on such magnets, and in our tests on four magnetic dioxides of actinides HSE06 missed the measured gap by 0.3 eV on average."}, "notes": ["Whether the gap is direct is judged in the zone of the magnetic cell, which is twice as large as the crystal's primitive cell and folds its bands.", "HSE06 with spin–orbit coupling isn't set up here for magnets.", "Spin–orbit coupling, which is left out, splits a partly filled f shell, and may change this gap markedly.", "The remaining notes are on the crystal's structure and ground state.", "Few compounds of Pa have been made, so a missing competing phase is likelier than usual.", "A partly filled 5f shell has several states in r²SCAN, and a calculation can end in one that is up to 0.1 eV per atom above the lowest, with another gap and another ranking of the magnetic orders.", "r²SCAN puts the filled 5f levels of protactinium too high and the empty ones too low, so the real gap may be much wider than r²SCAN's.", "The ground state's two gaps alone don't show whether spin–orbit coupling has inverted the bands.", "r²SCAN can choose the wrong magnetic order, or give one to a crystal that really has none."], "caution": "Some of these results are doubtful; see the notes after them.", "values": {"band_gap_eV": 1.47, "gap_type": "indirect", "least_direct_gap_eV": 1.6, "band_gap_with_spin_orbit_eV": null, "sizes_of_the_largest_moments_within_atomic_spheres_μB": {"Pa": 0.91}}, "structure": {"cell": {"a": 14.376, "b": 3.881, "c": 7.659, "beta": 110.23}, "sites": [["K", "4i", 0.1343, 0, 0.5617], ["Cu", "4i", 0.3189, 0, 0.0152], ["Pa", "2a", 0, 0, 0], ["S", "4i", 0.2006, 0, 0.1726], ["S", "4i", 0.477, 0, 0.2368]], "relaxed_in": "r²SCAN", "starting_structure": "a calculated one from the Alexandria database"}, "ground_state": {"method": "r²SCAN", "program": "dft", "energy_above_hull_meV_per_atom": 29, "band_gap_eV": 0.11, "band_gap_with_spin_orbit_eV": 0.05, "magnetic_order": "antiferromagnetic"}, "notes_on_the_results": {"notes": ["HSE06's state is the lower of two that were found with the d or f orbitals filled differently, by 7 meV per atom.", "The remaining notes are on the crystal's structure and ground state.", "The ground state's moments on protactinium are the spins alone, without the orbital moments that spin–orbit coupling brings. The real moments on protactinium, and their order, may be quite different, or they may vanish."]}, "run_times": {"this_property": ["HSE06 single point with band energies, 3 runs (18 atoms, 24 k-points, spin-polarised): from 9.5 min to 13 min (both of those: bands at 4 k-points) on 16 vCPUs (Intel Xeon), summing to 35 min.", "PBEsol+U single point, 2 runs (18 atoms, 12 k-points, spin-polarised): 28 to 79 s each on 4 vCPUs (Intel Xeon).", "PBEsol+U search for the lowest filling of the orbitals (18 atoms, 12 k-points, spin-polarised, light settings): 68 s on 4 vCPUs (Intel Xeon).", "Together these used 9.5 vCPU-hours."]}}